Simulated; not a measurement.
{"material": "amorphous Ta₇₆Ba₁₅Ge₉ oxide", "family": "optical oxide films and glasses", "design": {"base": "Ta", "second": "Ge", "second_percent": 9, "third": "Ba", "third_percent": 15, "fourth": null, "fourth_percent": 0}, "nominal_atomic_percent": {"Ba": 4.64, "Ge": 2.79, "O": 69.04, "Ta": 23.53}, "method": "The learned potential PET-MAD-S 1.6 cooled 6 melts of about 102 atoms (starting temperature 4200 to 4500 K) at 93 to 98 K/ps, with its pressure corrected to DFT's, to 45% of their starting temperature, and then to 300 K in a few ps. r²SCAN+rVV10 then relaxed each glass's atoms and volume at 0 K. Springs kept the hot anions from pairing. So fast a quench leaves more disorder than a real glass has, and the composition may really crystallise or unmix. VASP then calculated the cells in r²SCAN+rVV10 at one k-point, without spin. A cell counts as relaxed if no force is over 0.15 eV/Å. A learned potential proposes how the ions follow a strain or a field, and directions in which it slides are pinned. That can leave one cell's modulus a fifth too high. The moduli are Voigt's averages, an upper bound. Neighbours are counted within 1.32 times the cation's usual distance to its three nearest anions, and their means are over the cations. The mean bond length averages each kind of bond's median. The formation energy is from the elements' crystals and molecules, whose runs had their own cutoff and k-meshes, with no correction. The electrons' responses are plain r²SCAN's. The spectrum is of independent electrons on a finer mesh, with the empty bands raised by HSE06's shift. Tauc's line is fitted where α is 30,000 to 200,000 per cm, and no gap is given where it ends well below the cells' lowest transitions. The index is at 633 nm, from ε∞ in a finite field, with that spectrum's dispersion.", "check_against_measurements": {"summary": "Against measurements on dense films and bulk glasses of oxides and oxynitrides, this method's mean error, and its root-mean-square error in a change, were: density 1% low and 5% (45 cases); Young's modulus 18% low and 21% (29 cases); index 1% high and 3% (34 cases); dielectric constant κ 3% low and 37% (76 cases); Tauc gap 13% low and 23% (31 cases, and 1 with no value). Over amorphous materials of all sorts, they were 1% high and 2% for 50 bond lengths, and 1% high and 13% for 53 coordination numbers. No formation energy or thermal conductivity was compared.", "properties": {"density": {"bar": "met", "least_change_taken_as_resolved": "12%"}, "Young's modulus": {"bar": "missed, with an error in a change of 21% (23% among films), against a bar of 11% and 64% for predicting no change", "least_change_taken_as_resolved": "26%"}, "refractive index": {"bar": "missed, with an error in a change of 4.1% among films, against a bar of 3.5% and 19% for predicting no change", "least_change_taken_as_resolved": "7%"}, "dielectric constant κ": {"bar": "missed, with an error in a change of 37% (45% among films), against a bar of 15% and 90% for predicting no change", "least_change_taken_as_resolved": "57%"}, "Tauc gap": {"bar": "missed, with an error in a change of 23%, against a bar of 9% and 39% for predicting no change", "least_change_taken_as_resolved": "26%"}, "mean bond length": {"bar": "missed, with an error in a change of 2.7% among films, against a bar of 2% and 22% for predicting no change", "least_change_taken_as_resolved": "4%"}, "mean coordination number": {"bar": "missed, with an error in a change of 13% (15% among films), against a bar of 10% and 69% for predicting no change", "least_change_taken_as_resolved": "17%"}}}, "density_g_per_cm3": {"mean": 7.044, "standard_error": 0.136, "cells": 6}, "youngs_modulus_gpa": {"mean": 78.689, "standard_error": 4.473, "cells": 6}, "refractive_index": {"mean": 2.018, "standard_error": 0.023, "cells": 4}, "static_dielectric_constant": {"mean": 16.655, "standard_error": 0.866, "cells": 4}, "tauc_gap_ev": {"mean": 4.825, "standard_error": 0.051, "cells": 4}, "mean_coordination": {"mean": 5.921, "standard_error": 0.098, "cells": 6}, "mean_bond_length_angstrom": {"mean": 2.128, "standard_error": 0.011, "cells": 6}, "formation_energy_ev_per_atom": {"mean": -2.993, "standard_error": 0.01, "cells": 6}, "reuss_lower_bound_on_youngs_modulus_gpa": 68.103, "neighbours": {"Ba": {"O": {"number": 8.179, "median_distance_angstrom": 2.823}}, "Ge": {"O": {"number": 4.353, "median_distance_angstrom": 1.765}}, "O": {"Ba": {"number": 0.543, "median_distance_angstrom": 2.823}, "Ge": {"number": 0.175, "median_distance_angstrom": 1.765}, "Ta": {"number": 1.934, "median_distance_angstrom": 1.965}}, "Ta": {"O": {"number": 5.667, "median_distance_angstrom": 1.965}}}, "spectrum": {"note": "Near and below the gap it includes the defect states that so fast a quench leaves.", "photon_energy_ev": [3.8, 4.3, 4.8, 5.3, 5.8, 6.3, 6.8, 7.3, 7.8], "epsilon_2": [0.0, 0.0, 0.026, 0.551, 2.227, 3.815, 4.732, 4.906, 4.636]}, "notes_on_the_results": {"remarks": ["HSE06's highest filled and lowest empty levels at Γ, which may be a defect's, lie 4.67, 4.69, 4.92, 4.81 eV apart in the cells. It puts the six levels on each side of the gap 1.06 eV further apart, on average, than r²SCAN does.", "Tauc's line is fitted to the cells' mean r²SCAN spectrum of independent electrons, raised by that much, where α is 30,000 to 200,000 cm⁻¹. α first reaches 10,000 cm⁻¹ at 5.00 eV and 100,000 cm⁻¹ at 5.50 eV.", "The cells' own indices are 1.956, 2.049, 2.011, 2.055, and those cells' mean density is 7.070 g/cm³."]}, "run_times": ["melt and quench on the learned potential PET-MAD-S 1.6 (with VASP's single points, to correct its pressure), 5 runs (100 to 103 atoms): 4,989 to 7,656 s each on 4 vCPUs (Intel Xeon).", "r²SCAN+rVV10 relaxation in VASP, 6 runs (100 to 103 atoms): 1,095 to 6,053 s each on 16 vCPUs (AMD EPYC, Intel Xeon).", "r²SCAN response to a field in VASP, 4 runs (100 to 103 atoms): 1,426 to 3,027 s each on 16 vCPUs (AMD EPYC, Intel Xeon).", "r²SCAN+rVV10 force constants in VASP, 4 runs (100 to 103 atoms): 1,300 to 1,913 s each on 16 vCPUs (AMD EPYC).", "r²SCAN+rVV10 elastic constants in VASP, 6 runs (100 to 103 atoms): 1,489 to 3,212 s each on 16 vCPUs (AMD EPYC).", "HSE06 levels in VASP, 4 runs (100 to 103 atoms): 295 to 582 s each on 16 vCPUs (AMD EPYC, Intel Xeon).", "r²SCAN optical spectrum in VASP, 4 runs (100 to 103 atoms): 852 to 1,301 s each on 16 vCPUs (AMD EPYC, Intel Xeon).", "melt and quench on the learned potential PET-MAD-S 1.6 (101 atoms): 4,493 s on 4 vCPUs (Intel Xeon)."]}